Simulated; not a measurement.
{"material": "amorphous SiO₂/largely crystalline HfO₂ with an oxide layer of Hg, at 10.9×10¹⁴ cations/cm²", "family": "thinner and thicker dipole layers between amorphous silica and largely crystalline hafnia", "design": {"dopant": "Hg", "codopant": null, "share": 50, "cations": 12}, "added_cations_1e14_per_cm2": {"Hg": 10.88}, "method": "Learned potentials made this structure. NEP89 quenched the two films, and PET-MAD relaxed them, and then, with every mass set to 25 u, melted the middle of the stack at 5000 K, held it at 3200 K for 4.5 ps, cooled it to 1400 K in 9 ps and then to 100 K, and relaxed it. r²SCAN at 500 eV (PAW, Γ point, dipole correction) then relaxed it for up to 12 steps, towards 0.12 eV/Å. Atoms tagged 0 stayed where the potentials put them, and those tagged 2 moved as one body. The undoped stacks' and crystalline oxides' values were calculated beforehand in the DFT code, with the same PAW files. A threshold shift is the vacuum step of a blank, which is the same stack with a layer of HfO₂, less this stack's. The blank's layer has as many cations as this one. What HSE06 adds to the blank is taken from a blank with eight. No cell was tested for whether bonds still join the silica to the hafnia.", "check_against_measurements": "At this dose the method failed its check. With La, Al and Y, mean shifts from the blank were 0.37 V off, where predicting no shift gives 0.29, though the three came out in the measured order. From the stack with no layer, which wasn't the check's zero, they were 0.20 V off. The measured values were interpolated or scaled from other doses, and the other elements and quantities are unchecked at this one. No measured shift was compared for Hg.", "limits": "There is no silicon channel, gate metal or fixed charge, and the layer was put at the interface by hand. The potentials have no explicit long-range electrostatics. PET-MAD's energies favour large dipoles more than r²SCAN's do, so it probably exaggerates differences between layers. The slab's free faces can set its gap. The melt's height is fixed by an assumed volume for each oxide, which the added thickness mostly repeats.", "note": "This is one small glass. Its step scatters from glass to glass by 0.6 to 1.2 V, depending on the layer, so only the mean of many is a prediction. A state's shares are as the DFT code divides it among the atoms, and another division would give other shares.", "zero_of_the_shifts": "The blank only adds HfO₂ to HfO₂, which should shift nothing, yet its vacuum step lies 0.41 ± 0.05 V from that of the stack with no layer, for an unknown cause. So the zero of these shifts is unsure by about that much, and those from the blank were mostly more negative than the measured ones.", "r2SCAN": {"vacuum_step_hafnia_less_silica_eV": 0.814, "slab_gap_eV": 1.112, "highest_filled_state_shares": {"O": 0.88, "Si": 0.0, "Hf": 0.05, "Hg": 0.07}, "lowest_empty_state_shares": {"O": 0.5, "Si": 0.02, "Hf": 0.02, "Hg": 0.46}, "threshold_shift_V": -2.223, "largest_force_left_eV_per_angstrom": 0.322, "dopants": {"Hg": {"effective_coordination_number": 2.64, "oxygen_bond_angstrom": 2.172, "share_of_its_oxygens_on_Si": 0.46, "share_of_its_oxygens_on_Hf": 0.58}}, "Si_O_Si_bridges": 41, "oxygens_on_one_Si": 14, "O_O_bonds": 2}, "structure_from_the_learned_potentials": {"cell_angstrom": [10.5, 10.5, 30.0], "elements": "O O Si O O O O O O O Si O O O Si Si O O Si Si O O Si Si O O Si O Si Si O Si Si Si Si Si O Si Si O Si O Si O O O O O Si O O O O O O Si O O O O O O O Si O O Si O O O O O Hf O O Hf O O O O O Hf Hf Hf O Hf O O O O Hf O O O Hf O O Hf Hf O O O O O O O Hf O O O Hf Hf Hf O O O O O O O O Hf O O O Hf Hf Hf O Hf O Hf O O Hf O O O O Hf Hf Hf O O Hg Hg Hg Hg O O Hg O Hg Hg O O O O Hg O O Hg O O Hg Hg Hg O", "tags": "010111010010110100001001011111000111000000000101000011110111110111111000211212212211112222212211112211211212211121122121221121121222211211221221111111111111111111111111", "positions_angstrom": [[8.918, 8.432, 8.183], [2.88, 0.7, 11.694], [9.775, 1.052, 6.949], [7.095, 9.459, 9.705], [9.513, 8.826, 10.685], [5.345, 0.611, 10.817], [4.837, 8.443, 7.781], [1.285, 1.081, 13.682], [6.283, 1.078, 8.397], [0.777, 1.049, 6.362], [5.206, 5.712, 13.476], [5.702, 6.305, 5.352], [0.357, 0.966, 11.109], [5.031, 6.882, 9.824], [7.134, 6.383, 6.225], [1.382, 0.41, 12.235], [3.78, 4.45, 5.097], [2.109, 9.531, 5.237], [1.842, 8.138, 6.078], [5.511, 2.351, 7.751], [4.041, 2.829, 17.296], [2.535, 3.349, 7.051], [4.111, 5.93, 5.748], [9.97, 4.635, 9.555], [6.579, 3.515, 7.528], [1.018, 9.315, 12.321], [0.431, 1.688, 9.658], [4.344, 9.116, 12.249], [7.863, 5.49, 14.812], [8.323, 8.409, 9.67], [4.159, 5.885, 7.372], [8.142, 3.76, 7.25], [2.794, 3.078, 8.62], [1.293, 0.714, 15.34], [9.831, 5.537, 12.579], [10.002, 8.68, 12.215], [8.94, 2.442, 6.65], [2.239, 0.499, 5.935], [9.228, 8.556, 6.592], [8.087, 7.658, 5.823], [5.133, 6.892, 8.215], [8.111, 5.044, 6.225], [3.501, 2.99, 5.786], [4.367, 2.756, 8.82], [4.866, 2.257, 6.277], [0.208, 5.701, 8.639], [2.849, 6.98, 5.429], [0.097, 3.211, 9.971], [3.508, 9.333, 8.11], [3.264, 0.193, 7.216], [6.653, 6.576, 7.767], [2.259, 8.384, 7.647], [7.666, 7.069, 10.3], [10.137, 7.138, 12.686], [0.634, 4.837, 13.227], [4.024, 10.226, 11.113], [0.204, 7.961, 6.135], [2.542, 4.314, 9.624], [7.843, 1.263, 10.688], [6.198, 4.797, 10.403], [3.957, 6.695, 13.95], [2.79, 0.702, 15.917], [8.663, 4.085, 8.761], [6.65, 0.474, 9.862], [5.94, 6.599, 12.301], [9.556, 5.212, 11.02], [6.291, 6.35, 10.746], [1.941, 1.756, 9.07], [0.571, 9.78, 15.444], [9.102, 10.183, 6.34], [2.8, 1.732, 5.004], [9.939, 0.973, 8.569], [10.264, 8.036, 24.569], [4.886, 10.491, 21.45], [8.635, 2.904, 20.309], [6.764, 2.788, 24.572], [1.512, 5.35, 21.329], [1.517, 4.082, 24.944], [3.264, 1.313, 23.182], [5.544, 8.071, 20.57], [10.262, 9.288, 22.986], [3.264, 2.787, 24.57], [6.888, 6.506, 20.456], [10.148, 9.436, 20.832], [8.305, 4.336, 15.859], [9.414, 8.684, 15.274], [8.514, 1.643, 24.996], [3.264, 6.564, 23.184], [6.765, 6.563, 23.183], [8.512, 9.332, 24.944], [8.514, 5.451, 23.471], [8.555, 0.092, 21.454], [10.265, 6.566, 23.18], [1.513, 1.641, 24.994], [4.695, 4.243, 18.431], [0.368, 1.939, 15.938], [4.586, 3.019, 20.205], [10.126, 4.001, 20.856], [3.264, 8.037, 24.571], [5.014, 1.641, 24.995], [6.665, 9.594, 18.708], [6.585, 1.4, 20.269], [10.263, 1.314, 23.183], [8.209, 9.519, 16.446], [5.374, 5.299, 21.363], [5.015, 6.891, 24.996], [8.342, 8.592, 18.33], [6.763, 9.287, 22.987], [10.263, 4.038, 22.989], [4.699, 6.004, 17.413], [6.715, 9.875, 20.778], [4.328, 0.841, 17.276], [6.765, 8.036, 24.571], [1.537, 10.215, 21.228], [1.529, 6.403, 17.294], [5.01, 4.082, 24.944], [8.51, 4.083, 24.946], [2.971, 7.793, 19.665], [6.764, 1.314, 23.184], [1.226, 2.756, 20.758], [8.516, 6.891, 24.996], [5.014, 0.201, 23.471], [0.235, 7.681, 20.258], [6.584, 4.476, 19.223], [3.264, 4.037, 22.986], [2.878, 3.731, 20.941], [6.611, 3.31, 20.849], [1.513, 0.202, 23.468], [10.063, 7.605, 17.065], [5.014, 5.452, 23.471], [5.013, 9.331, 24.944], [8.512, 0.202, 23.471], [6.764, 4.036, 22.988], [7.506, 6.782, 18.517], [3.343, 9.483, 20.64], [1.512, 9.332, 24.942], [10.404, 5.055, 19.166], [8.402, 5.339, 21.36], [3.264, 9.286, 22.986], [10.264, 2.787, 24.572], [1.536, 6.442, 19.512], [1.513, 5.452, 23.471], [1.513, 6.891, 24.996], [8.464, 5.064, 13.325], [9.057, 4.886, 17.666], [3.182, 6.4, 15.894], [0.431, 3.471, 14.676], [4.685, 9.419, 14.268], [8.418, 6.949, 15.118], [2.954, 4.846, 19.262], [5.078, 8.021, 18.144], [3.712, 10.447, 18.904], [1.574, 6.724, 9.854], [3.574, 4.21, 11.328], [6.362, 1.608, 17.307], [5.053, 9.686, 16.185], [3.494, 9.604, 9.701], [9.637, 10.062, 18.967], [7.158, 1.403, 15.473], [0.915, 7.724, 17.468], [8.173, 8.278, 20.499], [7.82, 1.06, 13.03], [4.666, 4.265, 12.985], [9.055, 9.379, 13.312], [2.819, 7.216, 12.02], [7.243, 3.203, 10.775], [8.176, 1.308, 18.663], [6.238, 5.472, 14.678]]}, "structure_after_r2SCAN": {"cell_angstrom": [10.5, 10.5, 30.0], "elements": "O O Si O O O O O O O Si O O O Si Si O O Si Si O O Si Si O O Si O Si Si O Si Si Si Si Si O Si Si O Si O Si O O O O O Si O O O O O O Si O O O O O O O Si O O Si O O O O O Hf O O Hf O O O O O Hf Hf Hf O Hf O O O O Hf O O O Hf O O Hf Hf O O O O O O O Hf O O O Hf Hf Hf O O O O O O O O Hf O O O Hf Hf Hf O Hf O Hf O O Hf O O O O Hf Hf Hf O O Hg Hg Hg Hg O O Hg O Hg Hg O O O O Hg O O Hg O O Hg Hg Hg O", "tags": "010111010010110100001001011111000111000000000101000011110111110111111000211212212211112222212211112211211212211121122121221121121222211211221221111111111111111111111111", "positions_angstrom": [[8.918, 8.432, 8.183], [2.851, 0.79, 11.649], [9.775, 1.052, 6.949], [7.094, 9.484, 9.71], [9.537, 8.835, 10.642], [5.355, 0.656, 10.816], [4.837, 8.443, 7.781], [1.219, 1.088, 13.661], [6.283, 1.078, 8.397], [0.777, 1.049, 6.362], [5.072, 5.896, 13.532], [5.702, 6.305, 5.352], [0.326, 0.993, 11.1], [5.017, 6.865, 9.815], [7.134, 6.383, 6.225], [1.368, 0.445, 12.218], [3.78, 4.45, 5.097], [2.109, 9.531, 5.237], [1.842, 8.138, 6.078], [5.511, 2.351, 7.751], [3.678, 3.094, 17.337], [2.535, 3.349, 7.051], [4.111, 5.93, 5.748], [9.945, 4.645, 9.581], [6.579, 3.515, 7.528], [1.04, 9.337, 12.26], [0.423, 1.702, 9.652], [4.275, 9.216, 12.268], [7.762, 5.635, 14.784], [8.314, 8.425, 9.676], [4.159, 5.885, 7.372], [8.142, 3.76, 7.25], [2.794, 3.078, 8.62], [1.126, 0.724, 15.321], [9.725, 5.587, 12.603], [10.012, 8.715, 12.186], [8.94, 2.442, 6.65], [2.239, 0.499, 5.935], [9.228, 8.556, 6.592], [8.087, 7.658, 5.823], [5.133, 6.892, 8.215], [8.111, 5.044, 6.225], [3.501, 2.99, 5.786], [4.367, 2.756, 8.82], [4.866, 2.257, 6.277], [0.173, 5.731, 8.675], [2.849, 6.98, 5.429], [0.112, 3.231, 9.952], [3.508, 9.333, 8.11], [3.264, 0.193, 7.216], [6.653, 6.576, 7.767], [2.259, 8.384, 7.647], [7.631, 7.099, 10.322], [10.121, 7.167, 12.613], [0.438, 4.86, 13.357], [4.01, 10.304, 11.107], [0.204, 7.961, 6.135], [2.548, 4.324, 9.611], [7.878, 1.306, 10.624], [6.194, 4.825, 10.547], [3.811, 6.884, 13.943], [2.571, 0.938, 15.94], [8.663, 4.085, 8.761], [6.668, 0.508, 9.874], [5.814, 6.732, 12.312], [9.509, 5.172, 11.047], [6.255, 6.394, 10.802], [1.932, 1.76, 9.055], [0.515, 9.725, 15.367], [9.102, 10.183, 6.34], [2.8, 1.732, 5.004], [9.939, 0.973, 8.569], [9.698, 8.597, 24.485], [4.324, 11.08, 21.368], [8.072, 3.45, 20.266], [6.198, 3.349, 24.488], [0.964, 5.834, 21.269], [0.951, 4.642, 24.86], [2.698, 1.874, 23.098], [4.934, 8.67, 20.507], [9.696, 9.848, 22.902], [2.698, 3.348, 24.486], [6.318, 7.102, 20.461], [9.618, 9.933, 20.764], [8.216, 4.526, 15.852], [9.179, 8.885, 15.273], [7.948, 2.203, 24.912], [2.698, 7.125, 23.1], [6.199, 7.124, 23.1], [7.947, 9.892, 24.86], [7.948, 6.012, 23.387], [8.003, 0.639, 21.348], [9.699, 7.126, 23.096], [0.947, 2.201, 24.91], [4.131, 4.644, 18.378], [-0.021, 1.775, 15.833], [4.069, 3.555, 20.249], [9.598, 4.541, 20.771], [2.698, 8.598, 24.487], [4.448, 2.202, 24.911], [6.087, 10.177, 18.579], [6.034, 1.962, 20.053], [9.698, 1.875, 23.099], [7.842, 9.805, 16.226], [4.848, 5.882, 21.25], [4.449, 7.452, 24.912], [7.729, 9.172, 18.22], [6.197, 9.847, 22.903], [9.697, 4.599, 22.905], [4.194, 6.322, 17.26], [6.142, 10.491, 20.674], [4.13, 1.136, 17.306], [6.2, 8.597, 24.487], [0.995, 10.716, 21.131], [1.068, 6.897, 17.199], [4.444, 4.642, 24.86], [7.945, 4.644, 24.862], [2.421, 8.244, 19.59], [6.198, 1.875, 23.1], [0.641, 3.247, 20.69], [7.95, 7.451, 24.912], [4.448, 0.761, 23.387], [-0.284, 8.16, 20.291], [6.055, 4.954, 19.112], [2.698, 4.598, 22.902], [2.298, 4.199, 20.896], [6.072, 3.852, 20.811], [0.947, 0.762, 23.384], [9.554, 8.005, 17.175], [4.448, 6.012, 23.387], [4.447, 9.892, 24.86], [7.947, 0.763, 23.387], [6.198, 4.597, 22.904], [6.869, 7.335, 18.447], [2.823, 9.941, 20.604], [0.946, 9.892, 24.858], [9.901, 5.519, 19.057], [7.825, 5.887, 21.257], [2.698, 9.846, 22.902], [9.698, 3.348, 24.488], [0.958, 6.888, 19.467], [0.947, 6.012, 23.387], [0.947, 7.452, 24.912], [8.295, 5.21, 13.268], [8.022, 5.476, 17.865], [2.664, 6.825, 15.766], [0.074, 3.443, 14.746], [4.47, 9.591, 14.311], [8.331, 7.117, 14.992], [2.383, 5.267, 19.188], [4.368, 8.333, 18.211], [3.27, 10.84, 18.864], [1.534, 6.728, 9.89], [3.54, 4.287, 11.356], [6.108, 2.031, 17.079], [4.724, 9.862, 16.231], [3.506, 9.644, 9.692], [9.129, 10.515, 18.848], [7.112, 1.831, 15.365], [0.427, 8.117, 17.553], [7.588, 8.838, 20.388], [8.129, 1.221, 13.072], [4.543, 4.434, 13.059], [9.047, 9.475, 13.222], [2.813, 7.324, 11.992], [7.21, 3.203, 10.852], [7.837, 1.858, 18.681], [6.132, 5.688, 14.707]]}, "run_times": ["melt and quench of 2 cells with the learned potential PET-MAD, 64 runs (168 atoms): 2,185 to 7,542 s each on 4 vCPUs (AMD EPYC, Intel Xeon).", "r²SCAN relaxation, 117 runs (168 atoms): 182 to 1,627 s each on 16 vCPUs (AMD EPYC, Intel Xeon).", "HSE06 single point, 3 runs (168 atoms): 560 to 1,955 s each on 16 vCPUs (AMD EPYC, Intel Xeon)."]}